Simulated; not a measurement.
{"formula": "Cs2PbF4", "space_group": "I4/mmm", "property": "refractive index and optical absorption", "method": {"name": "r²SCAN by independent particles, moved to HSE06's gap, without excitons, local fields, phonons or spin–orbit coupling", "program": "dft", "known_error": "In our tests on 54 crystals with direct gaps over 1.2 eV, it missed the refractive index measured below the gap by 3% on average, while Abbe numbers were about a quarter too high, and absorption near the edge was often only half the measured."}, "notes": ["If p, d or f levels of Pb form a band edge, spin–orbit coupling mixes them, which can shrink the spread between polarisations.", "The onsets share the error of HSE06's gap. In our tests on ten halides of Tl or Pb, HSE06 without spin–orbit coupling missed the measured gap by 0.3 eV on average, either way.", "In our tests on five halides of Tl or Pb, HSE06's gap with the coupling was 0.4 to 1.0 eV narrower than the measured one.", "Coordinates of k are in the reciprocal axes of the conventional cell.", "The remaining notes are on the crystal's structure and ground state.", "Without spin–orbit coupling, the gap in r²SCAN of a halide of Tl or Pb is typically about 10% too narrow.", "With spin–orbit coupling a gap in r²SCAN is usually too narrow, so it needn't be nearer the real one than the gap without."], "caution": "Some of these results are doubtful; see the notes after them.", "structure": {"cell": {"a": 4.818, "c": 14.928}, "sites": [["Cs", "4e", 0, 0, 0.3535], ["Pb", "2a", 0, 0, 0], ["F", "4c", 0, 0.5, 0], ["F", "4e", 0, 0, 0.1627]], "relaxed_in": "r²SCAN", "starting_structure": "a calculated one, made by putting other elements into a structure from the Materials Project or the Crystallography Open Database and relaxing it with the learned potential PET-OMat"}, "values": {"refractive_index_at_long_wavelengths": 1.62, "electronic_permittivity": 2.62, "refractive_index_at_589_nm": 1.65, "refractive_index_at_589_nm_by_polarisation": {"across c": 1.65, "along c": 1.64}, "birefringence_at_long_wavelengths": 0.005, "birefringence_at_589_nm": 0.01, "abbe_number": 33, "onset_of_direct_absorption_at_1_per_μm_eV": 4.54, "onset_above_band_gap_eV": 0.01, "onset_of_direct_absorption_at_10_per_μm_eV": 4.87, "direct_absorption_at_589_nm_per_μm": 0, "efficiency_of_an_ideal_solar_cell_0.5_μm_thick_by_direct_absorption_percent": 0.0}, "ground_state": {"method": "r²SCAN", "program": "dft", "energy_above_hull_meV_per_atom": 12, "magnetic_order": "none"}, "notes_on_the_results": {"notes": ["Every transition is moved up by 0.70 eV, which makes the least direct gap 4.53 eV, as in HSE06. That is also its band gap.", "The transition across r²SCAN's least direct gap, at the zone-boundary point k = (0.5, 0.5, 0), is allowed: its Kane energy 2|p|²/m is 2.45 eV, as a mean over polarisations (3.7 across c and 0.00 along c).", "Some polarisation reaches 1 per μm at 4.53 eV, and at 5.19 eV all of them do, a spread of 0.66 eV. By axis, it is first reached at 4.53 eV across c and 5.19 eV along c.", "Up to 12 eV, the mean ε₂, smoothed by 0.1 eV, has 5 peaks, of which the lowest in energy and the most prominent are 1.9 at 6.0 eV, 1.6 at 6.8 eV, 2.2 at 8.2 eV and 1.2 at 10.5 eV.", "Spin–orbit coupling, which is left out, narrows the least direct gap by 0.79 eV, and may move the onsets by as much."]}, "run_times": {"this_property": ["HSE06 single point with band energies (7 atoms, 32 k-points, bands at 2 k-points): 27 s on 16 vCPUs (Intel Xeon).", "r²SCAN single point with independent-particle optics (7 atoms, 100 k-points, 50-point k-mesh for the optics, 63 bands, k·p interpolation between the k-points): 18 s on 4 vCPUs (Intel Xeon).", "r²SCAN single point with independent-particle optics (7 atoms, 100 k-points, 1 k-point for the optics, 17 empty bands): 11 s on 4 vCPUs (Intel Xeon).", "Together these used 9.1 vCPU-minutes."]}}